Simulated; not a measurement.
{"formula": "GaO", "space_group": "Immm", "property": "phonon spectrum", "method": {"name": "harmonic phonons by finite displacements in r²SCAN", "program": "The DFT code for the forces and phonopy 4.13 for the interpolation, with our own scripts for the force constants and sums", "known_error": "In our tests of r²SCAN on insulators without moments, the highest optical frequency at Γ, without any longitudinal shift, was typically 1.3% from the measured one (91 crystals) and the entropy at 298 K 1.2% (62), with nine in ten within about 6 and 4%, but one soft polar mode was 30% too low."}, "notes": ["The force constants are from frozen waves at 12 distinct wavevectors, on a superlattice that is at least 10 Å across.", "The LO–TO splitting is from Born charges and ε∞ found by perturbation theory with r²SCAN.", "The optical frequencies at Γ are without the shift of the longitudinal modes.", "The sums over the modes are given whether or not the crystal survives to each temperature, and leave out anharmonicity and thermal expansion.", "An instability between the calculated wavevectors could be missed, as could a weak one to a uniform strain.", "The Debye temperature is that of a Debye spectrum with the same mean frequency, and can lie far from the usual one, which rests on the sound waves.", "The dispersion's lines are in the reciprocal axes of the conventional cell, and run from Γ up to the wave that doubles the primitive cell. A point with * is interpolated, which is least sure for the lowest branches, and can make a real mode imaginary. At ζ = 0 the longitudinal modes have their shift for that direction.", "Wavevectors q are in the reciprocal axes of the conventional cell.", "The remaining notes are on the crystal's structure and ground state.", "The crystal lies 73 meV per atom above another structure of this formula, one from our own calculations in space group Pbca.", "The gap in r²SCAN is typically 20 to 30% too narrow, by our tests."], "values": {"has_imaginary_modes": false, "highest_frequency_cm-1": 661, "optical_frequencies_at_gamma_cm-1": [154, 194, 211, 311, 397, 421, 439, 580, 584], "highest_longitudinal_frequency_at_gamma_cm-1": 616, "frequencies_at_zone_boundary_cm-1": {"q = (0, 0, 1)": [76, 79, 159, 181, 207, 220, 243, 380, 434, 575, 576, 578], "q = (0, 1/2, 1/2)": [84, 149, 168, 181, 216, 255, 388, 458, 508, 519, 519, 576], "q = (1/2, 0, 1/2)": [101, 120, 122, 202, 241, 319, 396, 434, 457, 464, 568, 603], "q = (1/2, 1/2, 0)": [115, 141, 154, 246, 256, 265, 290, 315, 379, 395, 635, 661]}, "dispersion_cm-1": {"(ζ, 0, 0)": {"ζ = 0": [0, 0, 0, 154, 194, 211, 311, 397, 421, 580, 584, 616], "ζ = 1/4*": [70, 99, 112, 131, 237, 302, 325, 384, 405, 558, 585, 603], "ζ = 1/2": [120, 122, 126, 166, 266, 317, 390, 436, 457, 465, 572, 599], "ζ = 3/4*": [118, 136, 146, 184, 239, 263, 306, 381, 510, 519, 549, 592], "ζ = 1": [76, 79, 159, 181, 207, 220, 243, 380, 434, 575, 576, 578]}, "(0, ζ, 0)": {"ζ = 0": [0, 0, 0, 154, 194, 311, 397, 421, 439, 546, 580, 584], "ζ = 1/4*": [60, 95, 116, 184, 190, 290, 412, 418, 464, 550, 564, 568], "ζ = 1/2": [108, 149, 168, 173, 202, 253, 409, 441, 512, 519, 519, 575], "ζ = 3/4*": [101, 118, 172, 173, 214, 227, 370, 393, 462, 499, 562, 602], "ζ = 1": [76, 79, 159, 181, 207, 220, 243, 380, 434, 575, 576, 578]}, "(0, 0, ζ)": {"ζ = 0": [0, 0, 0, 154, 194, 211, 311, 397, 439, 565, 580, 584], "ζ = 1/4*": [27, 32, 65, 154, 193, 211, 308, 394, 438, 567, 580, 582], "ζ = 1/2": [51, 58, 126, 155, 189, 210, 295, 387, 436, 572, 578, 580], "ζ = 3/4*": [69, 74, 158, 181, 184, 208, 271, 382, 435, 576, 577, 577], "ζ = 1": [76, 79, 159, 181, 207, 220, 243, 380, 434, 575, 576, 578]}}, "density_of_states": {"bin_width_cm-1": 40, "percent_of_modes": [0, 2, 9, 12, 6, 7, 9, 8, 3, 10, 6, 5, 3, 4, 7, 7, 2]}, "mean_frequency_cm-1": 326, "mean_frequency_by_element_cm-1": {"Ga": 209, "O": 442}, "debye_temperature_of_the_mean_frequency_K": 625, "widest_gap_cm-1": 0, "zero_point_energy_meV_per_atom": 60.5, "vibrational_free_energy_meV_per_atom": {"50 K": 60, "100 K": 59, "200 K": 49, "298 K": 31, "600 K": -60, "1000 K": -237}, "vibrational_entropy_J_per_K_mol_atoms": {"50 K": 1.3, "100 K": 5.1, "200 K": 13.6, "298 K": 20.8, "600 K": 36.2, "1000 K": 48.4}, "isochoric_heat_capacity_J_per_K_mol_atoms": {"50 K": 3.1, "100 K": 8.5, "200 K": 16.1, "298 K": 19.9, "600 K": 23.4, "1000 K": 24.4}, "isochoric_specific_heat_at_298_K_J_per_g_K": 0.463, "mean_on_site_force_constant_N_per_m": {"Ga": 229, "O": 204}, "rms_displacement_along_one_axis_at_298_K_Å": {"Ga": 0.075, "O": 0.079}, "rms_displacement_along_one_axis_at_0_K_Å": {"Ga": 0.039, "O": 0.054}, "rms_displacement_by_axis_at_298_K_Å": {"Ga": {"a": 0.073, "b": 0.083, "c": 0.069}, "O": {"a": 0.075, "b": 0.074, "c": 0.086}}}, "structure": {"cell": {"a": 3.29, "b": 3.954, "c": 8.229}, "sites": [["Ga", "4i", 0, 0, 0.1472], ["O", "4j", 0.5, 0, 0.2734]], "relaxed_in": "r²SCAN", "starting_structure": "a calculated one from the Alexandria database"}, "ground_state": {"method": "r²SCAN", "program": "dft", "energy_above_hull_meV_per_atom": 73, "magnetic_order": "none"}, "notes_on_the_results": {"notes": ["The zone's boundary is listed only where a wave doubles the cell. The softest mode there has 82% of its kinetic energy on Ga and 18% on O, and moves the atoms mostly along a.", "The spectrum has no gap wider than 6 cm⁻¹."]}, "run_times": {"this_property": ["r²SCAN single point, 21 runs: from 11 s (4 atoms, 512 k-points) to 22 s (8 atoms, 256 k-points) on 4 vCPUs (AMD EPYC), summing to 6.2 min.", "r²SCAN single point, 21 runs (16 atoms, 128 k-points): 11 to 19 s each on 16 vCPUs (AMD EPYC), summing to 4.7 min.", "r²SCAN DFPT permittivity and Born charges with their ground state (4 atoms, 256 k-points, further k-points of its own for the field's response): 25 s on 4 vCPUs (AMD EPYC).", "phonopy, phonon spectrum and thermal properties from given force constants (4 atoms): 3 s on 4 vCPUs (AMD EPYC).", "phonopy, phonon density of states from given force constants (4 atoms): 3 s on 4 vCPUs (AMD EPYC).", "phonopy, phonon dispersion from given force constants (4 atoms): 2 s on 4 vCPUs (AMD EPYC).", "Together these used 1.7 vCPU-hours."]}}